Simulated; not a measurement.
{"formula": "SrMn2AsN2", "space_group": "P-1", "property": "electric field gradients and quadrupole couplings", "method": {"name": "r²SCAN", "program": "dft", "known_error": "In our tests on 74 crystals, none a known magnet or with a U, 83 quadrupole couplings lay typically 10% from the measured ones, but small ones can be far off, and in four salts with nearly degenerate d orbitals Fe's Mössbauer splittings were mostly 1.6 to 3 times too large."}, "notes": ["The gradients are for atoms at rest. Vzz is the tensor's principal value of largest size. A coupling is the size of eQVzz/h, for the isotope's tabulated quadrupole moment Q (Stone, IAEA, INDC(NDS)-0833, 2021). A site's number counts its element's sites in the structure's order.", "The gradients are those of the magnetic state, whose order, uneven filling of the orbitals or slight distortion can give a site a gradient or an asymmetry that the structure's symmetry forbids. Where it makes a site's atoms differ, the largest is given. An NQR line leaves out the hyperfine field of that order, which would split it.", "The remaining notes are on the crystal's structure and ground state.", "r²SCAN can choose the wrong magnetic order, or give one to a crystal that really has none."], "caution": "The crystal's structure or ground state is in some doubt; see the notes after the results.", "values": {"sites": {"Sr": {"Vzz_1e21_V_per_m2": -9.61, "asymmetry": 0.55, "isotope": "87Sr", "quadrupole_coupling_size_MHz": 70.9, "highest_NQR_line_MHz": 11.5}, "Mn1": {"Vzz_1e21_V_per_m2": -5.29, "asymmetry": 0.26, "isotope": "55Mn", "quadrupole_coupling_size_MHz": 42.2, "highest_NQR_line_MHz": 12.5}, "Mn2": {"Vzz_1e21_V_per_m2": -3.47, "asymmetry": 0.63, "isotope": "55Mn", "quadrupole_coupling_size_MHz": 27.7, "highest_NQR_line_MHz": 7.8}, "As": {"Vzz_1e21_V_per_m2": 6.72, "asymmetry": 0.61, "Vzz_axis": "at 79° to its shortest bond (to Mn)", "isotope": "75As", "quadrupole_coupling_size_MHz": 50.6, "highest_NQR_line_MHz": 26.8}, "N1": {"Vzz_1e21_V_per_m2": 1.2, "asymmetry": 0.45, "isotope": "14N", "quadrupole_coupling_size_MHz": 0.593, "highest_NQR_line_MHz": 0.511}, "N2": {"Vzz_1e21_V_per_m2": 1.08, "asymmetry": 0.39, "isotope": "14N", "quadrupole_coupling_size_MHz": 0.534, "highest_NQR_line_MHz": 0.452}}}, "structure": {"cell": {"a": 5.453, "b": 6.851, "c": 7.036, "alpha": 98.45, "beta": 98.59, "gamma": 111.13}, "sites": [["Sr", "2i", 0.2008, 0.215, 0.359], ["Mn", "2i", 0.1031, 0.6429, 0.1924], ["Mn", "2i", 0.3985, 0.3578, 0.8232], ["As", "2i", 0.3162, 0.6949, 0.8963], ["N", "2i", 0.0584, 0.1902, 0.7069], ["N", "2i", 0.3876, 0.6248, 0.3458]], "relaxed_in": "r²SCAN", "starting_structure": "a calculated one from the Alexandria database"}, "ground_state": {"method": "r²SCAN", "program": "dft", "energy_above_hull_meV_per_atom": 209, "magnetic_order": "antiferromagnetic"}, "notes_on_the_results": {"notes": ["By Löwdin's projections, As's p orbital along the axis of Vzz holds 1.24 electrons, and the two across it 1.37 each on average. These counts move charge from anions to cations, so they compare only between sites with like neighbours, and to about 0.03 electron. In our tests an imbalance of under 0.2 electron followed the gradient poorly.", "The remaining notes are on the crystal's structure and ground state.", "The crystal's relaxation began in space group P2_1/m with 12 atoms in the primitive cell, and didn't keep that symmetry.", "Calculated moments can open a gap as narrow as this crystal's in one that is really a metal, as r²SCAN's do in TaSe₂, though a real gap may also be wider."]}, "run_times": {"this_property": ["r²SCAN single point with electric field gradients (12 atoms, 420 k-points, spin-polarised): 18 min on 4 vCPUs (Intel Xeon).", "r²SCAN single point (12 atoms, 420 k-points, spin-polarised): 26 min on 4 vCPUs (Intel Xeon).", "Together these used 3.0 vCPU-hours."]}}